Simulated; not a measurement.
{"title": "NF₃ breaking its N–F bond, on bare MgO(100)", "sort": "an etchant's dissociation", "process": "chemical etching, by neutral molecules or atoms in a vacuum, with no ions, light or solvent", "equation": "the surface + NF₃(g) → F (on 1 Mg) + NF₂ (on 3 Mg and 1 O), with the surface's O49–Mg65 and Mg65–O81 parted", "notation": "A star marks an atom that is bound to the rest of the solid, a dot a dangling bond, and (g) one molecule or atom in the gas.", "surface": "bare MgO(100).", "molecules": ["NF₃, nitrogen trifluoride"], "series": [{"series": "A molecule breaks one of its bonds on a bare surface (the surface: bare MgO(100))", "what_changes": "the etchant", "here": "NF₃"}, {"series": "A molecule breaks one of its bonds on a bare surface (the etchant: NF₃)", "what_changes": "the surface and its site", "here": "bare MgO(100)"}], "method": {"slab": "The slab was cut from the bulk crystal, with 3 planes, of which the lowest is held. Its back is bare and relaxed. For this record DFT relaxed all but the 32 held atoms of the slab's 96 (Mg₄₈O₄₈), in a periodic cell of 11.87 by 11.87 Å at 90° (1.41 nm²) that is 20 Å high. The cell's sides and the held atoms' places were set beforehand, with our DFT code, another plane-wave PAW code.", "dft": "Plane-wave PAW DFT in VASP 6.6.1, with a cutoff of 500 eV, the Γ point alone, Gaussian smearing of 0.01 eV and a dipole correction. Each gas is one molecule in a box, at the same cutoff. The PAW datasets are VASP's F_GW_new, Mg, N_GW_new and O_GW_new, whose projectors are applied in real space on slabs. Structures were converged on r²SCAN+rVV10's own forces, to 0.03 eV/Å unless a doubt says otherwise, by our optimiser, in which a learned potential only chooses the next point. Each energy is then a single point from a fresh start, with its total moment held at a whole number. Where a closed shell on a slab had orbitals that polarise easily, or a narrow gap, a start with opposed moments was tried too, and a triplet if that won, if the gap was narrow or, in r²SCAN+rVV10, if one atom had filled and empty levels close together. A molecule with a small gap was tried at other total moments. Other methods began from r²SCAN+rVV10's moments, and on a slab kept an open shell's total. The lowest state is given, and that search can miss a lower one. The values in HSE06-D3(BJ), rev-vdW-DF2 and RPBE are such single points on r²SCAN+rVV10's structures, and not those methods' own minima or saddles. RPBE has no dispersion term, so can put a state that dispersion binds, as it does a large adsorbed molecule, far too high. Short launches in RPBE start each run, seed its spins, and print the charges of r²SCAN+rVV10's orbitals, which they then hold still. Their energies and forces, of which VASP can warn, aren't used. HSE06's exact exchange is on VASP's coarser grid (PRECFOCK = Fast), which by an estimate puts about 1% of such cases off by 0.02 to 0.05 eV, or over 10% of a small value.", "search": "Paths were searched with the potential PET-MAD (PET-MAD-S 1.6, learned from r²SCAN without spin), with D3(BJ) added. From 1 choice of reacting atoms it relaxed 96 poses with the bonds half made, tried to climb from 2 of them to saddles, and drove the bonds from 10 other starts, and found 9 paths, repeats included. 3 of the lowest paths were then tried in DFT. The record gives one that runs downhill from the gas if there is one, and otherwise the lowest, preferring those without side reactions. Each saddle has a negative curvature in DFT, and was followed down on both sides. A lower path, or another reaction altogether, may exist. Any barrier between the gas and the path's start wasn't searched for in DFT. Beside those counts, a second search from 22 new starts, with another learned potential, offered DFT two further paths. The path that is given came from it. The lowest product was sought from poses of the whole gas, and then by 209 relaxations in another learned potential, with the fragments set down at random sites or as in like cases' products. DFT relaxed 2 of the forms that those searches gave. The times that are listed leave out those searches' runs on the potentials.", "zero_point_terms": "They are harmonic, from the vibrations of 14 atoms at and around the reacting bonds, with all the others held. DFT's are from central differences of 0.03 Å, which soften the turning of an X–H, so that a free H₂'s or HF's reads up to about 200i cm⁻¹. "}, "known_errors": ["This sort of step hasn't been checked against measurements. Where 17 saddles from the same search were set against experiments, mostly for small molecules on silicon and metals, r²SCAN+rVV10's energy from the gas was off by 0.38 eV on average (70% of their mean size), and too low in 16. These checks, and any counts of repeated searches, are from calculations in our DFT code, another code. The quickest 26 of 28 steps that were searched afresh in both codes had the same sort of outcome, though in one a search found only a part of the path. Their r²SCAN+rVV10 barriers and other energies differed by a mean 0.018 eV (under 2%), and by at most 0.05 eV but for two reaction energies (0.13 and 0.28 eV), whose searches probably found different products. The other 2 weren't compared.", "In a random 44 steps with a whole barrier, a harder search from another seed moved that by a mean 0.04 eV (3%), and lowered no highest saddle by over 0.05 eV, but in two it found only a barrier 0.3 or 0.5 eV (5 or 48%) higher. Of eight with a partial or stray path, it lowered one by 1.05 eV (75% of those barriers' mean). Of 11 with no barrier, it gave a saddle in one. ", "Energies are electronic ones, extrapolated to no smearing, with no zero-point, thermal or entropy terms and no spin–orbit coupling. They hold for this slab and coverage, and the slab's size wasn't varied for this case.", "The usual search tries only some starts, at nearby pairs of sites, so for a dissociation it can miss a much easier route, such as an attack from another side or by a farther atom."], "reacting_bonds": {"mechanism_searched": "One N–F bond parts. The halves were drawn towards open atoms of the surface, but are free to end anywhere, or to part further.", "site_and_mechanism": "with F drawn to Mg and N to O", "bonds_to_break": ["F98–N97"], "pairs_that_the_search_drew_together": ["Mg65–F98", "O81–N97"]}, "outcome": "One saddle was found on the path. The lowest product found with no other bond of the gas parted is another form of F (on 1 Mg) + NF₂ (on 3 Mg and 1 O). At another site the product's fragments didn't hold, but parted further as DFT relaxed them, for a reaction energy of -1.69 eV in r²SCAN+rVV10.", "values": [{"quantity": "barrier", "definition": "The energy of the saddle less that of the path's start.", "eV": {"r²SCAN+rVV10": 1.01, "HSE06-D3(BJ)": 1.53, "rev-vdW-DF2": 0.85, "RPBE": 1.07}, "agreement": "The slab's 3 methods with dispersion span 0.68 eV, or 67% of r²SCAN+rVV10's value.", "zero_point_term_to_add_eV": {"r²SCAN+rVV10": -0.06}}, {"quantity": "saddle's energy from the gas", "definition": "The energy of the saddle less that of the reactants apart. It's negative where the saddle lies below the gas's level.", "eV": {"r²SCAN+rVV10": 0.66, "HSE06-D3(BJ)": 1.24, "rev-vdW-DF2": 0.62, "RPBE": 1.22}, "agreement": "The slab's 3 methods with dispersion agree on the sign, and span 0.62 eV, or 94% of r²SCAN+rVV10's value. RPBE, without dispersion, has the same sign as r²SCAN+rVV10.", "zero_point_term_to_add_eV": {"r²SCAN+rVV10": -0.03}}, {"quantity": "reverse barrier", "definition": "The energy of the saddle less that of the path's end.", "eV": {"r²SCAN+rVV10": 1.53, "HSE06-D3(BJ)": 1.85, "rev-vdW-DF2": 1.35, "RPBE": 1.37}, "agreement": "The slab's 3 methods with dispersion span 0.50 eV, or 33% of r²SCAN+rVV10's value.", "zero_point_term_to_add_eV": {"r²SCAN+rVV10": -0.04}}, {"quantity": "largest rise", "definition": "Each method's own largest rise from one state to a later one, between the reactants and the products, among the states that it calculated. In r²SCAN+rVV10 it's from the path's start to the saddle.", "eV": {"r²SCAN+rVV10": 1.01, "HSE06-D3(BJ)": 1.53, "rev-vdW-DF2": 0.85, "RPBE": 1.22}, "agreement": "The slab's 3 methods with dispersion span 0.68 eV, or 67% of r²SCAN+rVV10's value.", "zero_point_term_to_add_eV": {"r²SCAN+rVV10": -0.06}}, {"quantity": "adsorption energy", "definition": "The energy of the path's start less that of the reactants apart. It's negative where the gas binds, before it reacts. Only places near the reacting sites were searched.", "eV": {"r²SCAN+rVV10": -0.34, "HSE06-D3(BJ)": -0.29, "rev-vdW-DF2": -0.23, "RPBE": 0.15}, "agreement": "The slab's 3 methods with dispersion agree on the sign, and span 0.11 eV, or 32% of r²SCAN+rVV10's value. RPBE, without dispersion, has the opposite sign to r²SCAN+rVV10.", "zero_point_term_to_add_eV": {"r²SCAN+rVV10": 0.03}}, {"quantity": "reaction energy", "definition": "The energy of the path's end less that of the reactants apart. It's negative where the step releases energy. The product is the minimum in which this path ends, and may not be the lowest.", "eV": {"r²SCAN+rVV10": -0.87, "HSE06-D3(BJ)": -0.61, "rev-vdW-DF2": -0.73, "RPBE": -0.15}, "agreement": "The slab's 3 methods with dispersion agree on the sign, and span 0.26 eV, or 30% of r²SCAN+rVV10's value. RPBE, without dispersion, has the same sign as r²SCAN+rVV10.", "zero_point_term_to_add_eV": {"r²SCAN+rVV10": 0.01}}, {"quantity": "reaction energy to the lowest product found", "definition": "The energy of the same bond's splitting, to the lowest product of a separate search over sites and conformers, which a learned potential proposed and DFT relaxed. No path to that product was calculated. This case's series take this value. In it N97 is bonded to O81, F100, F99 and Mg70; F98 is bonded to Mg65.", "eV": {"r²SCAN+rVV10": -1.1, "HSE06-D3(BJ)": -0.93, "rev-vdW-DF2": -0.91, "RPBE": -0.32}, "agreement": "The slab's 3 methods with dispersion agree on the sign, and span 0.19 eV, or 17% of r²SCAN+rVV10's value. RPBE, without dispersion, has the same sign as r²SCAN+rVV10."}], "rate_constants": {"about": "log₁₀ of rates in s⁻¹ over one saddle at one site, by harmonic transition-state theory. Each takes its method's energies, and r²SCAN+rVV10's quantum vibrations of the atoms that the zero-point terms cover, with those under 50 cm⁻¹ raised to that. The spread is that of the methods with dispersion. It isn't the whole error, since tunnelling, other paths, anharmonic motion and the other atoms' entropy are left out. None is given where a barrier is too low for the theory, or from a molecule that the method binds by under 3kT. They haven't been checked against measurements, and aren't rates of growth or etching.", "tables": [{"of": "From the gas over the saddle. It's for a free site and an ideal gas at 1 Torr, and holds while adsorbed molecules mostly desorb again. None is given where they would mostly fill the site.", "rates": [{"celsius": 25, "log10_per_second": {"r²SCAN+rVV10": -9.6, "HSE06-D3(BJ)": -19.3, "rev-vdW-DF2": -8.9, "RPBE": -19.1}, "spread_in_decades": 10.4}, {"celsius": 250, "log10_per_second": {"r²SCAN+rVV10": -4.5, "HSE06-D3(BJ)": -10.0, "rev-vdW-DF2": -4.1, "RPBE": -9.9}, "spread_in_decades": 5.9}, {"celsius": 600, "log10_per_second": {"r²SCAN+rVV10": -1.6, "HSE06-D3(BJ)": -4.9, "rev-vdW-DF2": -1.3, "RPBE": -4.8}, "spread_in_decades": 3.6}]}, {"of": "From the path's start over the saddle. The molecule can desorb instead, so this doesn't rank gases by how readily they react.", "rates": [{"celsius": 25, "log10_per_second": {"r²SCAN+rVV10": -3.6, "HSE06-D3(BJ)": -12.4, "rev-vdW-DF2": -1.0, "RPBE": null}, "spread_in_decades": 11.4}, {"celsius": 250, "log10_per_second": {"r²SCAN+rVV10": 3.5, "HSE06-D3(BJ)": -1.5, "rev-vdW-DF2": 5.0, "RPBE": null}, "spread_in_decades": 6.5}, {"celsius": 600, "log10_per_second": {"r²SCAN+rVV10": 7.3, "HSE06-D3(BJ)": 4.3, "rev-vdW-DF2": null, "RPBE": null}}]}, {"of": "Backwards from the path's end over the saddle.", "rates": [{"celsius": 25, "log10_per_second": {"r²SCAN+rVV10": -12.9, "HSE06-D3(BJ)": -18.3, "rev-vdW-DF2": -9.9, "RPBE": -10.2}, "spread_in_decades": 8.4}, {"celsius": 250, "log10_per_second": {"r²SCAN+rVV10": -2.0, "HSE06-D3(BJ)": -5.1, "rev-vdW-DF2": -0.3, "RPBE": -0.5}, "spread_in_decades": 4.8}, {"celsius": 600, "log10_per_second": {"r²SCAN+rVV10": 3.8, "HSE06-D3(BJ)": 2.0, "rev-vdW-DF2": 4.9, "RPBE": 4.8}, "spread_in_decades": 2.9}]}]}, "states": {"about": "All of these are r²SCAN+rVV10's, unless a key names another method. An atom's number is its place in the cell, and a bonded neighbour is any atom within about 1.3 times the sum of the covalent radii, which at a saddle can be a mere contact. Energies count from the surface before the step, with any arriving gas far away. An imaginary wavenumber is from DFT's curvature along a direction that the optimiser's model gave, so its size is roughly a lower limit. A slab's gap and edges are those of the whole thin slab at its k-points, surface states and underside included, so they aren't the material's own. Where a molecule has no bound empty level, its LUMO is a state of its box. The dipole is the whole cell's, and is positive where its positive end is on top. Bader's charges are from VASP's smooth valence density, in basins that critic2 found, and in tests lay up to 0.23 e from those of our DFT code (about 6% of Si's, and 10% of H's). ", "in_order": [{"state": "the surface before the step", "is": "a minimum", "bonded_neighbours_Å": {"Mg65": "O49 2.07, O84 2.10, O93 2.10, O96 2.10, O81 2.10", "O81": "Mg69 2.10, Mg70 2.10, Mg66 2.10, Mg65 2.10, Mg33 2.12"}, "bader_charges_e": {"Mg65": 1.68, "O81": -1.67}, "gap_eV": {"r²SCAN+rVV10": 4.07, "HSE06-D3(BJ)": 4.86}, "band_edges_from_the_vacuum_eV": {"r²SCAN+rVV10": {"highest_filled": -5.47, "lowest_empty": -1.4}, "HSE06-D3(BJ)": {"highest_filled": -6.12, "lowest_empty": -1.26}}, "dipole_e_Å": -0.02}, {"state": "the arriving gas", "is": "a molecule of NF₃", "lengths_Å": {"F98–N97": 1.38}, "bonded_neighbours_Å": {"N97": "F100 1.38, F99 1.38, F98 1.38", "F98": "N97 1.38"}, "bader_charges_e": {"N97": 0.9, "F98": -0.3}, "homo_lumo_gap_eV": {"r²SCAN+rVV10": 8.01, "HSE06-D3(BJ)": 9.67}}, {"state": "the path's start", "is": "a minimum", "energy_eV": -0.34, "lengths_Å": {"F98–N97": 1.38, "Mg65–F98": 3.35, "O81–N97": 2.98}, "bonded_neighbours_Å": {"Mg65": "O49 2.08, O96 2.10, O93 2.10, O84 2.10, O81 2.11, N97 2.46", "O81": "Mg70 2.09, Mg66 2.10, Mg69 2.10, Mg65 2.11, Mg33 2.11", "N97": "F100 1.38, F99 1.38, F98 1.38, Mg65 2.46", "F98": "N97 1.38"}, "bader_charges_e": {"Mg65": 1.68, "O81": -1.66, "N97": 0.85, "F98": -0.3, "sum over the atoms from the gas": -0.05}, "gap_eV": {"r²SCAN+rVV10": 4.05, "HSE06-D3(BJ)": 4.86}, "dipole_e_Å": 0.01, "other_bonds_since_the_reactants": "Mg65–N97 formed"}, {"state": "the saddle", "is": "a saddle", "energy_eV": 0.66, "lengths_Å": {"F98–N97": 1.87, "Mg65–F98": 2.28, "O81–N97": 1.99}, "imaginary_wavenumber_per_cm": 226, "bonded_neighbours_Å": {"Mg65": "O96 1.99, O93 2.10, O84 2.10, O49 2.22, O81 2.45, N97 2.17, F98 2.28", "O81": "Mg70 2.04, Mg66 2.15, Mg69 2.15, Mg33 2.19, Mg65 2.45", "N97": "F100 1.36, F99 1.37, Mg65 2.17", "F98": "Mg65 2.28"}, "bader_charges_e": {"Mg65": 1.69, "O81": -1.32, "N97": 0.72, "F98": -0.58, "sum over the atoms from the gas": -0.48}, "gap_eV": {"r²SCAN+rVV10": 1.82, "HSE06-D3(BJ)": 2.96}, "dipole_e_Å": -0.41}, {"state": "the path's end", "is": "a minimum", "energy_eV": -0.87, "lengths_Å": {"F98–N97": 2.82, "Mg65–F98": 1.82, "O81–N97": 1.26}, "bonded_neighbours_Å": {"Mg65": "F98 1.82, O96 1.94, O84 2.22, O93 2.22, N97 2.17", "O81": "N97 1.26, Mg70 2.10, Mg66 2.29, Mg69 2.30, Mg33 2.40", "N97": "O81 1.26, F100 1.51, F99 1.51, Mg65 2.17, Mg69 2.63, Mg66 2.63", "F98": "Mg65 1.82"}, "bader_charges_e": {"Mg65": 1.67, "O81": -0.86, "N97": 0.65, "F98": -0.88, "sum over the atoms from the gas": -1.0}, "gap_eV": {"r²SCAN+rVV10": 3.01, "HSE06-D3(BJ)": 4.56}, "dipole_e_Å": -0.92, "other_bonds_since_the_reactants": "Mg65–N97, Mg66–N97, Mg66–F100, Mg69–N97 and Mg69–F99 formed, and O49–Mg65 and Mg65–O81 parted"}]}, "structures": {"about": "Positions in Å of the reacting groups and the atoms that hold them, with the vacuum along +z. The minima and saddles are r²SCAN+rVV10's. The slab is periodic in its plane, so two bonded atoms may be printed a cell apart.", "the path's start": "Mg33 13.33 13.34 8.12; O49 11.85 11.86 8.12; Mg65 11.84 11.86 10.20; Mg66 11.85 14.83 10.19; Mg69 14.82 11.86 10.19; Mg70 14.81 14.83 10.19; O81 13.33 13.35 10.23; O84 13.33 10.37 10.23; O93 10.36 13.34 10.23; O96 10.36 10.37 10.23; N97 12.13 12.05 12.63; F98 11.42 11.20 13.45; F99 13.42 11.86 13.08; F100 11.83 13.29 13.16", "the saddle": "Mg33 13.32 13.33 8.10; O49 11.85 11.86 8.14; Mg65 11.70 11.72 10.35; Mg66 11.83 14.87 10.18; Mg69 14.86 11.84 10.18; Mg70 14.88 14.89 10.19; O81 13.44 13.45 10.28; O84 13.33 10.40 10.22; O93 10.38 13.34 10.23; O96 10.31 10.32 10.17; N97 12.73 12.72 11.99; F98 11.49 11.47 12.61; F99 13.87 12.34 12.63; F100 12.38 13.85 12.66", "the path's end": "Mg33 13.30 13.31 8.02; O49 11.86 11.88 8.07; Mg65 11.54 11.55 10.92; Mg66 11.72 14.96 10.25; Mg69 14.95 11.73 10.25; Mg70 14.96 14.97 10.19; O81 13.48 13.49 10.41; O84 13.33 10.40 10.27; O93 10.39 13.34 10.27; O96 10.28 10.29 10.15; N97 13.02 13.03 11.49; F98 11.22 11.21 12.67; F99 14.23 12.61 12.28; F100 12.61 14.24 12.28"}, "run_times": ["search for the step's paths with the learned potential PET-MAD and D3(BJ) (100 atoms): 2,288 s on 16 vCPUs (AMD EPYC).", "starts for a second search with the learned potential PET-MAD and D3(BJ) (100 atoms): 233 s on 8 vCPUs (AMD EPYC).", "searches for saddles and their ends with a learned potential, and not DFT (100 atoms): 101 s on one shared H100.", "single points on a second search's paths with the learned potential PET-MAD and D3(BJ) (100 atoms): 74 s on 4 vCPUs (AMD EPYC).", "r²SCAN+rVV10 relaxation in VASP, with the learned potential PET-MAD choosing the steps (96 atoms): 263 s on 16 vCPUs (Intel Xeon).", "r²SCAN+rVV10 single point in VASP, after a rough start in RPBE, 7 runs (96 to 100 atoms): 181 to 464 s each on 32 vCPUs (AMD EPYC, Intel Xeon).", "r²SCAN+rVV10 relaxation of a molecule in VASP, with the learned potential PET-MAD choosing the steps (4 atoms): 192 s on 8 vCPUs (AMD EPYC).", "r²SCAN+rVV10 single point of a molecule in VASP, after a rough start in RPBE (4 atoms): 182 s on 8 vCPUs (AMD EPYC).", "r²SCAN+rVV10 search for saddles and their ends in VASP, with the learned potential PET-MAD choosing the steps (100 atoms): 36,792 s on 32 vCPUs (AMD EPYC).", "r²SCAN+rVV10 relaxation in VASP, with the learned potential PET-MAD choosing the steps, 3 runs (100 atoms): 235 to 804 s each on 32 vCPUs (AMD EPYC).", "rev-vdW-DF2 single point in VASP, after a rough start in RPBE, 5 runs (96 to 100 atoms): 126 to 462 s each on 16 vCPUs (AMD EPYC, Intel Xeon).", "RPBE single point in VASP, after a rough start in RPBE, 5 runs (96 to 100 atoms): 101 to 259 s each on 16 vCPUs (AMD EPYC, Intel Xeon).", "HSE06-D3(BJ) single point in VASP, after a rough start in RPBE, 5 runs (96 to 100 atoms): 163 to 2,382 s each on 32 vCPUs (AMD EPYC, Intel Xeon).", "rev-vdW-DF2 single point of a molecule in VASP, after a rough start in RPBE (4 atoms): 37 s on 8 vCPUs (AMD EPYC).", "RPBE single point of a molecule in VASP, after a rough start in RPBE (4 atoms): 19 s on 8 vCPUs (AMD EPYC).", "HSE06-D3(BJ) single point of a molecule in VASP, after a rough start in RPBE (4 atoms): 32 s on 8 vCPUs (AMD EPYC).", "r²SCAN+rVV10 force constants by finite differences in VASP, 4 runs (96 to 100 atoms): 2,661 to 4,535 s each on 32 vCPUs (AMD EPYC).", "r²SCAN+rVV10 force constants by finite differences in VASP (4 atoms): 621 s on 8 vCPUs (AMD EPYC)."]}